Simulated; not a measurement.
{"material": "amorphous SiO₂/largely crystalline HfO₂ with an oxide layer of 50% Ag and 50% Ge", "family": "dipole layers between amorphous silica and largely crystalline hafnia", "design": {"dopant": "Ag", "codopant": "Ge", "share": 50}, "added_cations_1e14_per_cm2": {"Ag": 3.63, "Ge": 3.63}, "method": "Learned potentials made this structure. NEP89 quenched the two films, and PET-MAD relaxed them, and then, with every mass set to 25 u, melted the middle of the stack at 5000 K, held it at 3200 K for 4.5 ps, cooled it to 1400 K in 9 ps and then to 100 K, and relaxed it. r²SCAN at 500 eV (PAW, Γ point, dipole correction) then relaxed it for up to 12 steps, towards 0.12 eV/Å. Atoms tagged 0 stayed where the potentials put them, and those tagged 2 moved as one body. The undoped stacks' and crystalline oxides' values were calculated beforehand in the DFT code, with the same PAW files. A threshold shift is the vacuum step of a blank, which is the same stack with a layer of HfO₂, less this stack's.", "check_against_measurements": "This method missed its check: for six elements, differences between mean shifts were 0.32 V off, where 0.25 was allowed and predicting no change gives 0.44. That supports a large change's direction, and not its size. The other quantities are unchecked. No measured shift was compared for Ag. No measured shift was compared for Ge.", "limits": "There is no silicon channel, gate metal or fixed charge, and the layer was put at the interface by hand. The potentials have no explicit long-range electrostatics. PET-MAD's energies favour large dipoles more than r²SCAN's do, so it probably exaggerates differences between layers. The slab's free faces can set its gap. The melt's height is fixed by an assumed volume for each oxide, which the added thickness mostly repeats.", "note": "This is one small glass. Its step scatters from glass to glass by 0.6 to 1.2 V, depending on the layer, so only the mean of many is a prediction. A state's shares are as the DFT code divides it among the atoms, and another division would give other shares.", "zero_of_the_shifts": "The blank only adds HfO₂ to HfO₂, which should shift nothing, yet its vacuum step lies 0.26 ± 0.05 V from that of the stack with no layer, for an unknown cause. So the zero of these shifts is unsure by about that much, and those from the blank were mostly more negative than the measured ones.", "threshold_shift_of_all_cells_V": {"mean": -0.768, "standard_error": 0.079, "cells": 123, "mean_from_the_stack_with_no_layer": -0.512}, "r2SCAN": {"vacuum_step_hafnia_less_silica_eV": -0.999, "slab_gap_eV": 2.617, "highest_filled_state_shares": {"O": 0.36, "Si": 0.02, "Hf": 0.01, "Ag": 0.6, "Ge": 0.0}, "lowest_empty_state_shares": {"O": 0.43, "Si": 0.02, "Hf": 0.04, "Ag": 0.48, "Ge": 0.04}, "threshold_shift_V": -0.589, "largest_force_left_eV_per_angstrom": 0.094, "dopants": {"Ag": {"effective_coordination_number": 2.6, "oxygen_bond_angstrom": 2.262, "share_of_its_oxygens_on_Si": 0.5, "share_of_its_oxygens_on_Hf": 0.5}, "Ge": {"effective_coordination_number": 3.89, "oxygen_bond_angstrom": 1.757, "share_of_its_oxygens_on_Si": 0.38, "share_of_its_oxygens_on_Hf": 0.56}}, "Si_O_Si_bridges": 43, "oxygens_on_one_Si": 11, "O_O_bonds": 0}, "structure_from_the_learned_potentials": {"cell_angstrom": [10.5, 10.5, 29.0], "elements": "O Si O O Si O O O O O O O Si Si O O Si Si O O Si O O O O O O Si Si O Si Si O Si Si Si O Si O O O Si Si O O O O O Si Si O O Si Si O O O O O O Si O O O O Si O O O O Si O O O O Hf O O Hf O O O O O O O Hf O O O O O O Hf O O O O Hf O O O Hf Hf O O Hf Hf O O O O O O O O Hf O Hf O Hf Hf O Hf O Hf O Hf O Hf Hf O Hf O O Hf O Hf Hf O O Hf O Hf O Ag O O O Ag Ge O Ag O Ge Ge O O Ge O Ag O", "tags": "111010100010011100000100100111111011000101011111000100100001010010110010122222112211112221212122112212111122211111121222122221212111212122211211111111111111111111", "positions_angstrom": [[4.056, 5.164, 10.537], [1.682, 8.127, 12.125], [0.002, 1.754, 10.694], [10.174, 3.996, 5.336], [4.837, 2.137, 11.192], [6.128, 1.006, 5.813], [6.041, 1.314, 10.518], [4.032, 7.667, 8.437], [0.287, 7.834, 7.651], [8.171, 8.088, 8.001], [5.561, 7.182, 16.117], [9.475, 1.37, 5.727], [5.433, 10.312, 6.708], [3.363, 4.012, 9.629], [9.697, 8.553, 9.99], [8.759, 10.407, 11.642], [9.619, 8.668, 8.401], [2.504, 10.096, 6.969], [2.319, 4.42, 5.714], [2.261, 8.677, 6.167], [0.765, 8.012, 6.107], [6.993, 6.839, 10.103], [1.303, 0.606, 6.596], [10.314, 9.224, 5.496], [8.145, 7.871, 12.122], [5.412, 8.695, 6.39], [7.575, 3.194, 5.637], [2.179, 9.003, 16.413], [4.266, 9.908, 12.069], [4.086, 2.59, 9.845], [7.297, 6.529, 11.668], [8.921, 1.354, 10.879], [10.001, 4.191, 9.959], [4.936, 7.294, 7.133], [4.658, 5.026, 12.076], [0.497, 3.308, 10.854], [6.409, 2.52, 7.94], [6.594, 1.3, 9.001], [6.242, 6.45, 7.58], [1.923, 3.691, 10.279], [8.523, 5.543, 8.559], [9.279, 8.868, 11.522], [10.264, 0.127, 6.38], [8.182, 1.278, 9.44], [0.189, 3.817, 12.367], [2.686, 9.426, 12.7], [5.821, 6.163, 12.247], [5.415, 9.426, 12.991], [9.132, 2.937, 6.044], [0.816, 5.0, 5.968], [6.099, 10.469, 8.191], [2.175, 7.953, 10.558], [6.217, 2.586, 6.315], [9.75, 4.507, 8.433], [1.761, 6.927, 13.145], [9.269, 3.171, 7.648], [0.504, 5.069, 7.566], [4.152, 6.164, 6.256], [0.719, 6.55, 5.403], [4.261, 9.376, 10.531], [3.755, 4.588, 6.487], [3.576, 5.11, 13.238], [2.544, 9.824, 8.561], [3.454, 4.271, 8.05], [0.207, 8.781, 12.264], [7.463, 6.754, 8.573], [4.052, 1.046, 12.088], [3.221, 10.08, 15.527], [3.888, 0.28, 6.567], [4.923, 3.544, 5.988], [3.242, 8.658, 9.494], [9.679, 10.195, 7.843], [1.487, 0.577, 19.712], [2.804, 2.457, 21.644], [0.079, 2.449, 21.839], [4.209, 7.698, 22.134], [2.837, 0.7, 23.595], [8.088, 0.701, 23.596], [2.287, 5.849, 14.818], [5.942, 9.654, 18.194], [0.072, 5.945, 21.844], [8.082, 4.2, 23.61], [1.206, 9.562, 17.664], [0.783, 2.299, 17.921], [3.43, 8.906, 17.685], [3.867, 4.903, 15.73], [9.456, 4.196, 22.135], [2.833, 4.197, 23.605], [0.398, 0.694, 23.654], [1.456, 7.568, 19.554], [2.796, 5.943, 21.647], [6.766, 7.389, 19.021], [8.046, 5.943, 21.649], [2.664, 6.033, 19.614], [8.055, 2.459, 21.649], [0.079, 9.444, 21.836], [3.809, 4.128, 20.084], [0.904, 4.831, 15.977], [1.546, 2.448, 23.227], [8.085, 7.696, 23.6], [6.702, 4.287, 19.61], [5.644, 7.703, 23.664], [5.06, 7.725, 17.969], [7.525, 3.334, 15.81], [2.335, 7.422, 15.969], [9.276, 4.11, 19.953], [4.209, 4.2, 22.134], [6.797, 2.451, 23.232], [5.325, 9.448, 21.843], [6.556, 4.693, 14.522], [9.003, 3.575, 14.457], [5.227, 3.443, 12.074], [9.063, 7.688, 20.057], [8.735, 2.921, 17.531], [9.156, 5.719, 17.823], [0.394, 7.697, 23.659], [8.14, 5.914, 19.491], [5.648, 0.7, 23.657], [9.46, 7.694, 22.132], [5.642, 4.2, 23.663], [7.775, 9.213, 19.468], [4.214, 0.702, 22.131], [2.833, 7.696, 23.602], [6.792, 5.949, 23.235], [5.33, 2.452, 21.842], [7.903, 2.54, 19.521], [5.322, 5.951, 21.848], [2.463, 9.251, 19.488], [2.803, 9.447, 21.646], [5.016, 3.977, 18.433], [10.448, 0.516, 18.345], [4.153, 5.888, 18.225], [1.545, 9.444, 23.227], [3.598, 2.617, 17.978], [8.055, 9.447, 21.647], [10.439, 4.247, 17.712], [0.391, 4.195, 23.661], [9.466, 0.696, 22.129], [6.795, 9.448, 23.229], [4.015, 0.64, 19.86], [0.959, 9.437, 15.172], [1.541, 5.944, 23.231], [8.852, 9.842, 18.017], [2.329, 2.506, 19.418], [6.749, 1.714, 15.247], [5.074, 0.563, 15.606], [1.85, 1.498, 13.698], [6.149, 2.158, 18.221], [9.365, 1.033, 19.96], [0.97, 3.001, 14.873], [2.025, 10.405, 14.221], [6.302, 4.602, 16.98], [3.782, 2.85, 14.379], [8.271, 5.283, 12.032], [5.514, 5.519, 15.623], [8.943, 3.856, 12.751], [1.444, 4.482, 19.081], [6.892, 0.634, 20.046], [5.514, 0.676, 18.958], [8.265, 2.439, 11.923], [6.976, 0.396, 13.434], [4.023, 7.801, 19.979]]}, "structure_after_r2SCAN": {"cell_angstrom": [10.5, 10.5, 29.0], "elements": "O Si O O Si O O O O O O O Si Si O O Si Si O O Si O O O O O O Si Si O Si Si O Si Si Si O Si O O O Si Si O O O O O Si Si O O Si Si O O O O O O Si O O O O Si O O O O Si O O O O Hf O O Hf O O O O O O O Hf O O O O O O Hf O O O O Hf O O O Hf Hf O O Hf Hf O O O O O O O O Hf O Hf O Hf Hf O Hf O Hf O Hf O Hf Hf O Hf O O Hf O Hf Hf O O Hf O Hf O Ag O O O Ag Ge O Ag O Ge Ge O O Ge O Ag O", "tags": "111010100010011100000100100111111011000101011111000100100001010010110010122222112211112221212122112212111122211111121222122221212111212122211211111111111111111111", "positions_angstrom": [[4.19, 5.146, 10.48], [1.748, 8.16, 12.074], [0.048, 1.777, 10.631], [10.174, 3.996, 5.336], [4.877, 2.116, 11.208], [6.128, 1.006, 5.813], [6.049, 1.275, 10.516], [4.032, 7.667, 8.437], [0.287, 7.834, 7.651], [8.171, 8.088, 8.001], [6.13, 7.433, 15.815], [9.475, 1.37, 5.727], [5.433, 10.312, 6.708], [3.415, 4.005, 9.624], [9.72, 8.55, 9.987], [8.846, 10.438, 11.632], [9.619, 8.668, 8.401], [2.504, 10.096, 6.969], [2.319, 4.42, 5.714], [2.261, 8.677, 6.167], [0.765, 8.012, 6.107], [7.015, 6.858, 10.109], [1.303, 0.606, 6.596], [10.314, 9.224, 5.496], [8.178, 7.92, 12.124], [5.412, 8.695, 6.39], [7.575, 3.194, 5.637], [2.531, 9.223, 16.212], [4.32, 9.898, 12.037], [4.081, 2.559, 9.88], [7.372, 6.552, 11.661], [8.968, 1.389, 10.862], [10.029, 4.196, 9.945], [4.936, 7.294, 7.133], [4.77, 4.99, 12.015], [0.552, 3.323, 10.817], [6.409, 2.52, 7.94], [6.594, 1.3, 9.001], [6.242, 6.45, 7.58], [1.967, 3.758, 10.256], [8.523, 5.543, 8.559], [9.333, 8.89, 11.514], [10.264, 0.127, 6.38], [8.185, 1.286, 9.444], [0.274, 3.874, 12.31], [2.716, 9.483, 12.588], [5.91, 6.141, 12.267], [5.44, 9.309, 12.931], [9.132, 2.937, 6.044], [0.816, 5.0, 5.968], [6.099, 10.469, 8.191], [2.203, 7.951, 10.512], [6.217, 2.586, 6.315], [9.75, 4.507, 8.433], [1.953, 6.99, 13.102], [9.269, 3.171, 7.648], [0.504, 5.069, 7.566], [4.152, 6.164, 6.256], [0.719, 6.55, 5.403], [4.296, 9.413, 10.484], [3.755, 4.588, 6.487], [3.64, 5.035, 13.131], [2.544, 9.824, 8.561], [3.454, 4.271, 8.05], [0.255, 8.752, 12.262], [7.463, 6.754, 8.573], [4.136, 1.037, 12.153], [3.336, 10.418, 15.23], [3.888, 0.28, 6.567], [4.923, 3.544, 5.988], [3.265, 8.675, 9.478], [9.679, 10.195, 7.843], [2.007, 0.898, 19.478], [3.339, 2.786, 21.371], [0.613, 2.778, 21.566], [4.743, 8.027, 21.861], [3.371, 1.029, 23.322], [8.623, 1.03, 23.322], [2.667, 6.022, 14.734], [6.443, 9.971, 17.915], [0.607, 6.274, 21.57], [8.617, 4.528, 23.336], [1.666, 9.823, 17.509], [1.322, 2.595, 17.696], [3.931, 9.262, 17.367], [4.369, 5.25, 15.569], [9.99, 4.524, 21.861], [3.367, 4.526, 23.331], [0.932, 1.023, 23.38], [1.988, 7.9, 19.351], [3.33, 6.272, 21.374], [7.276, 7.712, 18.69], [8.58, 6.272, 21.376], [3.167, 6.358, 19.35], [8.59, 2.788, 21.375], [0.614, 9.772, 21.562], [4.322, 4.452, 19.82], [1.338, 4.949, 15.788], [2.081, 2.777, 22.953], [8.62, 8.025, 23.326], [7.21, 4.586, 19.38], [6.178, 8.032, 23.391], [5.56, 8.05, 17.644], [7.803, 3.311, 15.745], [2.768, 7.638, 15.862], [9.8, 4.421, 19.663], [4.743, 4.528, 21.86], [7.332, 2.78, 22.958], [5.86, 9.777, 21.569], [6.835, 4.603, 14.337], [9.256, 3.599, 14.414], [5.344, 3.425, 12.035], [9.557, 8.017, 19.774], [9.237, 3.104, 17.342], [9.656, 6.027, 17.566], [0.928, 8.026, 23.386], [8.633, 6.26, 19.207], [6.183, 1.028, 23.383], [9.995, 8.023, 21.858], [6.176, 4.528, 23.39], [8.276, 9.54, 19.188], [4.749, 1.03, 21.857], [3.368, 8.025, 23.328], [7.327, 6.278, 22.961], [5.864, 2.781, 21.568], [8.398, 2.847, 19.286], [5.856, 6.28, 21.575], [2.997, 9.582, 19.228], [3.338, 9.776, 21.373], [5.53, 4.339, 18.199], [10.949, 0.841, 18.119], [4.678, 6.224, 17.982], [2.08, 9.773, 22.953], [4.132, 2.962, 17.696], [8.59, 9.776, 21.374], [10.872, 4.497, 17.559], [0.926, 4.524, 23.387], [10.0, 1.025, 21.856], [7.33, 9.777, 22.955], [4.545, 1.0, 19.568], [1.17, 9.457, 15.092], [2.076, 6.272, 22.957], [9.328, 10.203, 17.748], [2.862, 2.817, 19.148], [7.052, 1.669, 15.153], [5.242, 0.734, 15.391], [1.462, 1.485, 13.374], [6.68, 2.498, 17.893], [9.876, 1.331, 19.726], [1.334, 3.143, 14.627], [1.989, 10.536, 14.02], [6.862, 4.929, 16.773], [4.193, 3.102, 14.598], [8.401, 5.347, 11.996], [6.045, 5.752, 15.378], [9.042, 3.898, 12.721], [1.953, 4.796, 18.844], [7.375, 0.974, 19.761], [6.025, 1.01, 18.633], [8.336, 2.497, 11.89], [7.13, 0.089, 13.495], [4.559, 8.141, 19.683]]}, "run_times": ["melt and quench of 2 cells with the learned potential PET-MAD, 64 runs (162 atoms): 2,078 to 6,622 s each on 4 vCPUs (AMD EPYC, Intel Xeon).", "r²SCAN relaxation, 127 runs (162 atoms): 109 to 910 s each on 16 vCPUs (AMD EPYC, Intel Xeon).", "HSE06 single point, 3 runs (162 atoms): 580 to 706 s each on 16 vCPUs (AMD EPYC)."]}